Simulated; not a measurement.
{"property": "capture of carriers at a defect's level", "host": "wurtzite ZnO", "formula": "ZnO", "space_group": "P6_3mc", "defect": "Cu on a site of Zn next to N on a site of O", "symbol": "Cu_Zn–N_O", "level": "(+1/0)", "series": ["Capture at the levels of Cu_Zn–N_O in wurtzite ZnO", "Capture at the (+1/0) level of Cu_Zn in wurtzite ZnO, alone and with a neighbouring defect", "Capture at the (+1/0) level of N_O in wurtzite ZnO, alone and with a neighbouring defect"], "method": "Every value is calculated by DFT, and not measured, in our plane-wave PAW DFT code. Each is under its method's name: the screened hybrid HSE06; DD-r²SCAN, which is r²SCAN with a share of 1/ε∞ = 0.229 of unscreened exact exchange; the middle-range hybrid HISS; or plain r²SCAN, whose gap is too narrow. The cell has 140 sites, on r²SCAN's lattice, with one mean-value k-point and smooth cutoffs centred on 510 eV (HSE06 and HISS) and 540 eV (DD-r²SCAN and r²SCAN). Each charge's start came from a search of many sites, shapes and spins in r²SCAN and HSE06, on an earlier build. HSE06 relaxed those starts. To find two states that a downhill path joins, one charge's structure is then given the other charge and relaxed. Each method relaxed both states at those spins, and followed each along the line through the minima, with closed shells kept unpolarised. Lower electronic states were searched for at both minima's structures, and not at the other points. The points take a looser SCF tolerance than the default, which moved a test's energy by under 0.2 meV. Where the carrier leaves its orbital on the defect, the difference of the two curves is extended as a straight line. Levels have Kumagai and Oba's correction (Phys. Rev. B 89, 195205), and count from that method's own band edges. The ions beyond the cell are added, as a second vibration that a point charge displaces, to the relaxation energies, Huang–Rhys factors, light, barriers and cross-sections. Cross-sections follow Alkauskas, Yan and Van de Walle (Phys. Rev. B 90, 075202), on each method's anharmonic curves. All take HSE06's electron–phonon coupling with the bands within 26 meV of the edge, uncorrected for the cell's charge, and a point charge's Sommerfeld factor at HSE06's harmonic mean mass. That analysis is by our own code. There is no spin–orbit coupling, dispersion term, vibrational entropy or narrowing of the gap by vibrations.", "lab_check": {"result": "This kind missed most of the marks that were set before it was compared with measurements. Only its levels passed. The figures are HSE06's, mostly for Si, Ge and GaN, and no gate oxide or silicon nitride was checked.", "levels": "Passed in HSE06 and DD-r²SCAN, and missed in the other two. 55 of 57 were found, and missed by 0.13 eV on average (10% of the gap), and by up to 0.67. DD-r²SCAN's missed by 0.13, HISS's by 0.18 and r²SCAN's by 0.28. Differences within a host missed by 0.14 eV, which is 90% of their mean size, though those over 0.2 eV had the right sign in 93% of pairs. The only three in oxides (Ga₂O₃ and ZnO) were all about 0.4 eV too shallow (34 to 71% of their depth). HSE06's gaps of GaN and AlN are 8% too narrow, and the other hybrids' 5 to 16% too wide. Oxides' gaps may be further off.", "relaxation_energies": "Missed. 20 were too large by 0.17 eV on average (53% of the measured mean), as an offset and not a factor, and the other hybrids' were larger still. In GaN about 0.07 eV of that comes from how the measured ones are defined. Changes within a host were good to 28%, and those over 0.1 eV had the right sign in 96% of pairs. Ten phonon energies were 37% too low, largely as they leave out the ions beyond the cell.", "light": "Missed. All 16 energies were too low, by 0.45 eV on average (17%; DD-r²SCAN's missed by 12% and HISS's by 11%) and by up to 1.3 in ZnO, though changes over 0.2 eV within a host all had the right sign. Ten widths in GaN were within 11% on average, but their order was unreliable.", "cross_sections": "Missed badly. 30 of 44 got a value. The 16 that release under three times their relaxation energy were off by a median factor of 10, and by up to 10⁵. The other 14 were off by a median factor of about 6,000, and by up to 10¹⁰ or more, nearly all too low, as were all 7 at attractive centres.", "barriers": "Missed. The cross-sections' own had a value for only 11, which missed by 0.02 eV on average, or as much as their size. Of the 16 classical barriers on the curves, 8 were under 0.1 eV, and the rest were 0.12 to 2.3 eV. So a high barrier or a small cross-section here doesn't show that the real capture is slow."}, "known_error": "A random sample, of 69 levels of 25 defects, was repeated in HSE06 in a cell about twice as large, at one k-point. In gaps over 2 eV the levels moved by 0.3% of the gap on average, the relaxation energies by 1.5% of their mean and the barriers by 5% of theirs. In narrower gaps those were 1.3%, 7% and 27%, the last mostly in a few cases. Cross-sections typically moved under twofold, but at worst by over 10⁵ (in Ge). By the later, fuller set of those repeats, about one in nine distances between the minima, and one in seven Huang–Rhys factors, moved by 10% or more. Searching 26 crossings in all coordinates changed their barriers by about 20% of their mean, and lowered 5 by over 0.1 eV. In a small cell, VASP's HSE06 repeated 172 sums of the two relaxation energies to 0.3% of their mean in the wider gaps, and to 0.5% in the narrower. In one more it ended in another electronic state, and was 55% higher. A barrier that rests on an extended curve is rough. Searching 61 defects again, with three times the random moves, found a lower state at 7 of their 183 stable charges (4%).", "definitions": "Q is the mass-weighted distance along the straight line from the higher charge's minimum (x = 0) to the lower's (x = 1). A charge's relaxation energy is its energy at the other's structure above its own minimum. Its phonon energy is from the cell's curvature along Q about that minimum, and its Huang–Rhys factor counts the phonons in its relaxation. A barrier on the curves is the least classical energy at which the two states meet, with the carrier at its band's edge. Tunnelling or a crossing off the line can make a real activation energy far lower, and a repulsive centre's field adds to it. Marcus's is (released − λ)²/4λ, for the mean relaxation energy λ, where the two are within twofold. A capture is inverted if it releases more than the final charge's relaxation energy. Light's energies are vertical ones, between the level and that band's edge. They're given where they lie in the gap and both charges keep the carrier on the defect, and don't show that it glows. A width is at half height, for a Gaussian. It takes one vibration along the line for all those in the cell, and so is narrower than they would give wherever soft and stiff ones both take part. A cross-section is for direct capture by many phonons alone, into one final structure, and is the coefficient over √(3kT/m), with the density-of-states mass. It leaves out capture through excited or hydrogen-like states, other vibrations, Auger capture and light, so a real one can be far larger. The carrier is taken to be in its band, though many oxides trap holes by themselves. A host's atom between the sites, with an empty site beside it, has sometimes just swung aside by about 1 Å, with its bonds whole. A small v is a vacancy.", "notes_with_values_in_HSE06_unless_they_name_another_method": ["Some of these results are doubtful; see the notes after them."], "band_gap_eV": {"HSE06": 2.54, "DD-r²SCAN": 3.35, "HISS": 3.46, "r²SCAN": 1.26}, "level_above_valence_band_eV": {"HSE06": 0.59, "DD-r²SCAN": 1.04, "HISS": 1.0, "r²SCAN": 0.18}, "distance_between_the_minima_u½Å": {"HSE06": 2.3, "DD-r²SCAN": 3.07, "HISS": 4.45, "r²SCAN": 1.38}, "longest_move_of_an_atom_Å": {"HSE06": 0.18, "DD-r²SCAN": 0.25, "HISS": 0.34, "r²SCAN": 0.07}, "part_of_each_relaxation_energy_from_ions_beyond_the_cell_eV": 0.21, "states": [{"charge": 1, "net_spin_μB": 3, "structure_in_HSE06": "One N lies on a 4-fold site of O, with 1 Cu at 1.81 Å and 3 Zn at 2.05 to 2.26 Å. One Cu lies on a 4-fold site of Zn, with 1 N at 1.81 Å and 3 O at 1.91 to 1.97 Å. Those two atoms are 1.81 Å apart.", "relaxation_energy_eV": {"HSE06": 0.57, "DD-r²SCAN": 0.71, "HISS": 0.9, "r²SCAN": 0.36}, "phonon_energy_meV": {"HSE06": 25, "DD-r²SCAN": 23, "HISS": 18, "r²SCAN": 26}, "Huang_Rhys_factor": {"HSE06": 18.0, "DD-r²SCAN": 25.0, "HISS": 41.0, "r²SCAN": 8.7}}, {"charge": 0, "net_spin_μB": 2, "structure_in_HSE06": "One N lies on a 4-fold site of O, with 1 Cu at 1.82 Å and 3 Zn at 1.99 to 2.06 Å. One Cu lies on a 4-fold site of Zn, with 1 N at 1.82 Å and 3 O at 1.96 to 2.03 Å. Those two atoms are 1.82 Å apart.", "relaxation_energy_eV": {"HSE06": 0.66, "DD-r²SCAN": 0.82, "HISS": 1.34, "r²SCAN": 0.4}, "phonon_energy_meV": {"HSE06": 32, "DD-r²SCAN": 30, "HISS": 35, "r²SCAN": 29}, "Huang_Rhys_factor": {"HSE06": 17.0, "DD-r²SCAN": 23.0, "HISS": 35.0, "r²SCAN": 9.6}}], "electron_capture": {"reaction": "Cu_Zn–N_O(+1) + e⁻ → Cu_Zn–N_O(0)", "centre": "attractive", "energy_released_eV": {"HSE06": 1.96, "DD-r²SCAN": 2.31, "HISS": 2.47, "r²SCAN": 1.08}, "barrier_rests_on_an_extended_curve_in": "DD-r²SCAN, HISS and r²SCAN", "Marcus's_barrier_eV": {"HSE06": 0.74, "DD-r²SCAN": 0.78, "HISS": 0.41, "r²SCAN": 0.32}, "emitted_light_eV": {"HSE06": 1.3, "DD-r²SCAN": 1.49, "HISS": 1.13, "r²SCAN": 0.68}, "its_width_at_0_K_eV": {"HSE06": 0.37, "DD-r²SCAN": 0.4, "r²SCAN": 0.34}, "absorbed_light_that_frees_the_carrier_eV": {"HSE06": 2.53, "DD-r²SCAN": 3.02, "HISS": 3.37}, "doubts_on_the_cross_section": "With the coupling at Cu_Zn–N_O(+1) instead, HSE06 gives 5.5e-23 cm². An attractive centre often captures much faster through its hydrogen-like states.", "direct_multiphonon_cross_section_at_300_K_cm²": {"HSE06": 1.6e-21, "DD-r²SCAN": 2.8e-22, "r²SCAN": 7.6e-18}, "its_range_among_the_hybrids_in_decades": 0.8, "in_HSE06": {"coupling_eV_per_u½Å": 0.0081, "coupling_taken_at": "Cu_Zn–N_O(0)", "Sommerfeld_factor_at_300_K": 8.9, "coefficient_at_300_K_cm³_per_s": 3.7e-14, "cross_section_cm²": {"150 K": 1.2e-22, "450 K": 1.8e-20}, "its_activation_energy_near_300_K_eV": 0.14}}, "hole_capture": {"reaction": "Cu_Zn–N_O(0) + h⁺ → Cu_Zn–N_O(+1)", "centre": "neutral", "energy_released_eV": {"HSE06": 0.59, "DD-r²SCAN": 1.04, "HISS": 1.0, "r²SCAN": 0.18}, "barrier_rests_on_an_extended_curve_in": "DD-r²SCAN and HISS", "barrier_on_the_curves_eV": {"HSE06": 0.0, "DD-r²SCAN": 0.07, "HISS": 0.01, "r²SCAN": 0.02}, "Marcus's_barrier_eV": {"HSE06": 0.0, "DD-r²SCAN": 0.02, "HISS": 0.0, "r²SCAN": 0.03}, "emitted_light_eV": {"DD-r²SCAN": 0.33, "HISS": 0.09}, "absorbed_light_that_frees_the_carrier_eV": {"HSE06": 1.24, "DD-r²SCAN": 1.86, "HISS": 2.33, "r²SCAN": 0.58}, "doubts_on_the_cross_section": "A value over 2.5e-14 cm² passes what s-wave scattering allows at 300 K, so it only shows that the capture is very fast.", "direct_multiphonon_cross_section_at_300_K_cm²": {"HSE06": 3.1e-14, "DD-r²SCAN": 9.9e-15, "r²SCAN": 4.7e-15}, "its_range_among_the_hybrids_in_decades": 0.5, "in_HSE06": {"coupling_eV_per_u½Å": 0.037, "coupling_taken_at": "Cu_Zn–N_O(+1)", "Sommerfeld_factor_at_300_K": 1.0, "coefficient_at_300_K_cm³_per_s": 2.7e-07, "cross_section_cm²": {"150 K": 4.7e-14, "450 K": 2.2e-14}, "its_activation_energy_near_300_K_eV": -0.02}}, "agreement_between_methods": {"the_level_lies": {"in the gap's lower half": "HSE06, DD-r²SCAN, HISS and r²SCAN"}, "the_lower_barrier_on_the_curves_is": {"the hole's": "HSE06, DD-r²SCAN, HISS and r²SCAN"}, "the_electron's_capture_is": {"inverted": "HSE06, DD-r²SCAN, HISS and r²SCAN"}, "the_hole's_capture_is": {"inverted": "HSE06, DD-r²SCAN and HISS", "not inverted": "r²SCAN"}, "range_of_λ_among_the_hybrids_as_percent_of_its_mean": 61}, "atoms_in_HSE06": {"orbital_that_takes_the_carrier": "By Löwdin's projections at x = 0.5 and one k-point, which can make like atoms differ, it has 33% on N1 (mostly p), 27% on Cu1 (mostly d) and 12% on O2 (mostly p), and 2% on the half of the atoms that is furthest from the defect.", "bonds_and_near_distances_that_change_most_Å_from_+1_to_0": ["Zn3–N1 2.257 → 1.986", "O2–Cu1 1.905 → 2.011", "O4–Zn3 1.922 → 1.987", "N1–Zn2 2.053 → 1.989", "O1–Cu1 1.905 → 1.964", "O2–Zn4 2.016 → 1.959"], "columns": "atom | place at x = 0, in Å from the defect's middle | move to x = 1, in Å | moments at x = 0 and 1, in μB | Bader charges likewise", "nearest_atoms": ["N1 | 0.75 -0.43 -0.25 | 0.03 0.02 -0.10 | 1.09 0.68 | -0.96 -1.18", "Cu1 | -0.75 0.43 0.25 | 0.04 0.02 -0.03 | 0.96 0.81 | 1.26 1.16", "O1 | -0.79 2.23 -0.37 | 0.02 0.09 -0.01 | 0.17 0.08 | -1.22 -1.28", "O2 | -2.33 -0.44 -0.37 | -0.06 -0.05 -0.01 | 0.17 0.05 | -1.22 -1.29", "O3 | -0.74 0.43 2.22 | -0.01 0.01 0.03 | 0.11 0.04 | -1.26 -1.29", "Zn1 | 0.82 -2.42 0.27 | 0.05 0.04 0.00 | 0.07 0.09 | 1.29 1.29", "Zn2 | 2.50 0.50 0.27 | -0.05 -0.08 0.05 | 0.07 0.05 | 1.29 1.27", "Zn3 | 0.86 -0.49 -2.50 | -0.05 -0.03 0.17 | 0.07 0.04 | 1.30 1.27", "Zn4 | -2.38 -2.35 0.26 | 0.01 0.01 0.00 | 0.01 0.00 | 1.31 1.31", "O4 | 2.47 0.45 -2.96 | -0.04 -0.02 -0.01 | 0.02 0.02 | -1.29 -1.30"]}, "curves_in_HSE06": {"columns": "x | Q in u½Å | the cell's energy in eV above its own minimum, of Cu_Zn–N_O(+1) | of Cu_Zn–N_O(0). Brackets mark a point that the curve leaves out, as one charge's electrons are changing their state there or before it, and a dash one that wasn't obtained.", "points": ["-2.48 | -5.70 | 2.616 | (4.925)", "-1.85 | -4.25 | 1.413 | 3.420", "-1.24 | -2.84 | 0.610 | 2.093", "-0.61 | -1.40 | 0.145 | 1.092", "0.00 | 0.00 | 0.000 | 0.448", "0.25 | 0.57 | 0.023 | 0.277", "0.50 | 1.15 | 0.093 | 0.142", "0.75 | 1.72 | 0.206 | 0.038", "1.00 | 2.30 | 0.359 | 0.000", "1.48 | 3.40 | 0.829 | 0.172", "1.89 | 4.33 | (1.401) | 0.639", "2.26 | 5.19 | – | 1.447", "2.61 | 6.00 | – | 2.657"]}, "host_crystal": {"primitive_cell_Å": ["3.2354 0.0000 0.0000", "-1.6177 2.8020 0.0000", "0.0000 0.0000 5.2115"], "supercell_matrix": [[2, 4, -1], [1, -3, -1], [-4, -3, -1]], "nearest_image_Å": 12.4, "means_over_directions_in_r²SCAN": {"optical_permittivity": 4.36, "static_permittivity": 9.08, "mean_longitudinal_optical_phonon_meV": 70}, "masses_of_one_band_and_valley_in_HSE06": {"electron": {"density_of_states": 0.25, "harmonic_mean": 0.25}, "hole": {"density_of_states": 1.7, "harmonic_mean": 0.7}}}, "notes_on_the_results": {"notes_with_values_in_HSE06_unless_they_name_another_method": ["Cu_Zn–N_O(+1) is never the lowest charge (a negative U), by at least 0.18 eV: +2 and 0 are equal at 0.76 eV from the valence band's edge.", "In DD-r²SCAN and HISS a second electron changes its orbital between the two states, so a real capture probably passes through an excited state.", "In HISS an atom ended over 0.25 Å from its start, so the values are for another structure than HSE06's.", "In HISS the carrier changes its orbital on the defect between the minima. The curves keep to one orbital, so barriers beyond that change are less sure."]}, "run_times": ["HSE06 relaxation and search for lower electronic states in our DFT code, 3 runs (140 atoms): 49 to 72 s each on one H100.", "HSE06 in our DFT code: both charges' relaxations, the points of both curves, and the searches for lower electronic states (140 atoms): 332 s on one H100.", "HSE06 relaxation of the perfect supercell, and band edges in the primitive cell, in our DFT code (140 atoms): 13 s on one H200.", "HSE06 electron–phonon couplings with the band edges in our DFT code (140 atoms): 179 s on one H100.", "DD-r²SCAN in our DFT code: both charges' relaxations, the points of both curves, and the searches for lower electronic states (140 atoms): 465 s on one H100.", "DD-r²SCAN relaxation of the perfect supercell, and band edges in the primitive cell, in our DFT code (140 atoms): 17 s on one H200.", "HISS in our DFT code: both charges' relaxations, the points of both curves, and the searches for lower electronic states (140 atoms): 443 s on one H100.", "HISS relaxation of the perfect supercell, and band edges in the primitive cell, in our DFT code (140 atoms): 26 s on one H200.", "r²SCAN in our DFT code: both charges' relaxations, the points of both curves, and the searches for lower electronic states (140 atoms): 994 s on 32 vCPUs (Intel Xeon 6975P-C).", "r²SCAN relaxation of the perfect supercell, and band edges in the primitive cell, in our DFT code (140 atoms): 12 s on 32 vCPUs (AMD EPYC)."]}